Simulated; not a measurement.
{"material": "amorphous Al₀.₇Sc₀.₃O₁.₅ on monolayer MoTe₂", "family": "amorphous insulators on monolayer channels", "design": {"channel": "MoTe2", "host": "Al", "guest": "Sc", "share": 0.3, "nitrogen": 0}, "what": "one periodic stack of amorphous Al₀.₇Sc₀.₃O₁.₅ and monolayer MoTe₂, with two interfaces", "formula": "Al45Mo12Sc19H8O100Te24", "method": "A stack is periodic, with one perfect trigonal prismatic sheet of 12 formula units between the two faces of a film of the insulator. The film was melted and quenched alone by the learned potential PET-MAD, with every mass set to 25 u, and four hydrogens on each face, which extra anions balance (two H₂O in an oxide). Restraints kept it within 21 Å, the anions apart, and each hydrogen on an anion near its face. That potential, with D3's dispersion, laid the sheet on the film and set the stack's height. Then r²SCAN+rVV10 relaxed its atoms for up to about eight steps at Γ, and r²SCAN at one other k-point lined up the sheet and the film's middle by the potentials at their atoms. The insulator's edges are medians over 6 cells of the glass alone, which PET-MAD quenched and r²SCAN relaxed. They are from PBE0 with 1/ε∞ of exact exchange, in one snapshot of PET-MAD's zero-point and 300 K vibrations. The sheet is cut from the 2H crystal, as r²SCAN+rVV10 relaxes that. Its edges are the free sheet's in HSE06, each moved as spin–orbit coupling moves r²SCAN's. The code is our DFT code, but for the crystal, the spin–orbit shifts and the glass's ε∞, which are VASP's.", "check_against_measurements": {"summary": "This method failed its check, against 20 barriers for holes by photoemission on MoS₂ and WS₂ of one or more layers. A change of insulator was 1.31 eV off (root mean square), where 0.5 was allowed and predicting no change gives 1.28. The values were 1.0 eV off, and the worst, one each of TiO₂ and ZnO, 2.5 eV. Three changes of channel on silica were 0.95 eV off, against 0.57. Six conduction edges by internal photoemission were from 0.4 eV too low to 1.4 eV too high. These figures are from before hydrogen was tethered to the anions in the melt. The channel's gap, which the barrier for electrons subtracts, is unchecked, as are the density, the permittivity and the bonds.", "properties": {}}, "caveats": ["The barriers rest on the dipoles of the film's faces, which the potential and the assumed amount of hydrogen set, and the standard errors leave that out. The potential feels no long-range field, and nothing keeps a film unpolarised. So a stack's barriers are for the film's middle, between faces whose own can differ by 2 eV. An insulator that is grown on a sheet may meet it quite differently, and its screening of the sheet's gap isn't included.", "A stack has a gap if r²SCAN gives it over 0.3 eV at its one k-point. The others are averaged in, and the mean is unsound if they are the majority.", "By our own rule, a cell is partly crystallised if its cations' strongest Bragg peak is over half a perfect crystal's. Glassy ones have 0.15 to 0.4 of it, and some lie between.", "The hybrid's gaps of these glasses can miss those of real films by about 2 eV either way. Silica's is 9.9 eV against a measured 8.9 (Afanas'ev and Stesmans, 2000).", "The quick quench leaves defects in some films, such as molecules of water, or silicon with under four anions."], "this_stack": {"electron_barrier_ev": 1.742, "hole_barrier_ev": 3.664, "r2scan_gap_at_one_k_point_ev": 1.531}, "mean_of_all_stacks": {"electron_barrier_ev": 1.855, "hole_barrier_ev": 3.55, "percent_with_a_gap": 100.0}, "partly_crystallised": false, "strongest_bragg_peak_of_the_cations": 0.278, "closest_pair_across_without_hydrogen": {"atoms": "Te–O", "angstrom": 3.22}, "hydrogens_on_no_anion": 0, "quench_ps": 14.7, "structure_from_learned_potential": {"lattice_angstrom": [[12.271, 0.0, 0.0], [-6.135, 10.627, 0.0], [0.0, 0.0, 26.665]], "sites_fractional": [["Mo", 0.1704, 0.6607, 0.0645], ["Te", 0.8357, 0.3272, 0.9969], ["Te", 0.8392, 0.3296, 0.1324], ["Mo", 0.3361, 0.9928, 0.0656], ["Te", 0.0034, 0.66, 0.9968], ["Te", 0.0036, 0.6617, 0.1316], ["Mo", 0.1721, 0.1616, 0.0637], ["Te", 0.8373, 0.8256, 0.9961], ["Te", 0.838, 0.828, 0.1313], ["Mo", 0.3365, 0.4931, 0.0647], ["Te", 0.0045, 0.1613, 0.9962], ["Te", 0.0013, 0.1613, 0.1283], ["Mo", 0.5042, 0.8283, 0.0646], ["Te", 0.1713, 0.495, 0.9965], ["Te", 0.1701, 0.4939, 0.1315], ["Mo", 0.5035, 0.3284, 0.0657], ["Te", 0.1727, 0.9947, 0.9968], ["Te", 0.1698, 0.9945, 0.1318], ["Mo", 0.6713, 0.6604, 0.0644], ["Te", 0.3388, 0.3281, 0.997], ["Te", 0.3358, 0.3267, 0.1327], ["Mo", 0.8353, 0.9919, 0.063], ["Te", 0.5038, 0.6606, 0.9974], ["Te", 0.5042, 0.6603, 0.1316], ["Mo", 0.6739, 0.1606, 0.0661], ["Te", 0.3368, 0.8275, 0.9974], ["Te", 0.3369, 0.8265, 0.1322], ["Mo", 0.8364, 0.4941, 0.0647], ["Te", 0.5064, 0.1595, 0.0011], ["Te", 0.5042, 0.1607, 0.1327], ["Mo", 0.0046, 0.8281, 0.0639], ["Te", 0.669, 0.4922, 0.9972], ["Te", 0.6706, 0.4949, 0.1326], ["Mo", 0.004, 0.3301, 0.0634], ["Te", 0.6697, 0.9946, 0.9962], ["Te", 0.6717, 0.9922, 0.1323], ["O", 0.3234, 0.5981, 0.4989], ["O", 0.8301, 0.2457, 0.6568], ["Al", 0.3944, 0.1898, 0.8395], ["O", 0.3891, 0.3176, 0.7015], ["O", 0.036, 0.9086, 0.6669], ["O", 0.1862, 0.9306, 0.3681], ["Al", 0.5808, 0.0909, 0.3885], ["O", 0.8672, 0.9992, 0.2996], ["Al", 0.9335, 0.3849, 0.5515], ["Al", 0.3494, 0.4719, 0.4889], ["O", 0.3009, 0.8862, 0.7874], ["O", 0.5928, 0.9489, 0.5447], ["O", 0.6378, 0.5461, 0.7158], ["Al", 0.4724, 0.8006, 0.6936], ["O", 0.9254, 0.8936, 0.3864], ["O", 0.1038, 0.6407, 0.4084], ["O", 0.9618, 0.8703, 0.2835], ["Sc", 0.7477, 0.3541, 0.475], ["O", 0.3962, 0.2355, 0.4692], ["Al", 0.5481, 0.7693, 0.3885], ["Al", 0.2171, 0.8464, 0.5152], ["Al", 0.7098, 0.8093, 0.4892], ["O", 0.6356, 0.1749, 0.7293], ["O", 0.6434, 0.3993, 0.7783], ["O", 0.409, 0.2473, 0.3607], ["Al", 0.0198, 0.0343, 0.2835], ["O", 0.8314, 0.2187, 0.5582], ["Al", 0.2026, 0.2057, 0.8063], ["O", 0.085, 0.5011, 0.675], ["Al", 0.9761, 0.4934, 0.8112], ["O", 0.894, 0.074, 0.8314], ["Sc", 0.4403, 0.8231, 0.4744], ["O", 0.1426, 0.551, 0.7921], ["O", 0.4369, 0.0083, 0.3547], ["Al", 0.5337, 0.7199, 0.7754], ["Sc", 0.1526, 0.9891, 0.5896], ["Sc", 0.2399, 0.5355, 0.6452], ["O", 0.6699, 0.808, 0.8132], ["O", 0.4894, 0.6199, 0.3578], ["O", 0.7496, 0.6, 0.5795], ["O", 0.438, 0.5575, 0.787], ["O", 0.0022, 0.1707, 0.573], ["O", 0.5172, 0.4536, 0.2874], ["Sc", 0.388, 0.3482, 0.6267], ["O", 0.7414, 0.3815, 0.5599], ["O", 0.1819, 0.4524, 0.3862], ["O", 0.0641, 0.8455, 0.7663], ["O", 0.2437, 0.1594, 0.6322], ["Al", 0.9919, 0.1363, 0.7297], ["O", 0.8635, 0.427, 0.7568], ["O", 0.9165, 0.3431, 0.8401], ["O", 0.4905, 0.1476, 0.8086], ["O", 0.4279, 0.2271, 0.9012], ["O", 0.1583, 0.772, 0.6917], ["Al", 0.6044, 0.6006, 0.5683], ["O", 0.3271, 0.659, 0.6992], ["Al", 0.0073, 0.7732, 0.703], ["Al", 0.5112, 0.3262, 0.4122], ["Al", 0.8777, 0.1596, 0.6153], ["O", 0.2506, 0.3873, 0.6143], ["O", 0.943, 0.1709, 0.3782], ["O", 0.9269, 0.6669, 0.6431], ["Al", 0.1462, 0.3078, 0.5635], ["O", 0.5776, 0.1502, 0.6225], ["Al", 0.0944, 0.5233, 0.3672], ["Al", 0.9675, 0.237, 0.8236], ["Al", 0.8623, 0.2565, 0.3885], ["O", 0.9747, 0.1428, 0.6661], ["O", 0.4838, 0.4969, 0.5262], ["O", 0.3362, 0.1803, 0.2688], ["O", 0.9734, 0.2544, 0.7564], ["O", 0.7423, 0.6965, 0.4707], ["Al", 0.0025, 0.5815, 0.4601], ["Al", 0.643, 0.8765, 0.5879], ["O", 0.3697, 0.4318, 0.4291], ["Al", 0.3872, 0.321, 0.3056], ["O", 0.8841, 0.9737, 0.7399], ["O", 0.8787, 0.654, 0.74], ["O", 0.6165, 0.4168, 0.4727], ["O", 0.5774, 0.7406, 0.7111], ["O", 0.7809, 0.9931, 0.615], ["Sc", 0.2619, 0.4883, 0.8212], ["O", 0.519, 0.8347, 0.6301], ["O", 0.7395, 0.4102, 0.667], ["Al", 0.5973, 0.2479, 0.5722], ["O", 0.1364, 0.2935, 0.8311], ["O", 0.103, 0.8116, 0.5665], ["Al", 0.7552, 0.4957, 0.7294], ["O", 0.1861, 0.6499, 0.3234], ["Al", 0.4878, 0.358, 0.5129], ["Al", 0.8026, 0.0404, 0.3497], ["O", 0.2958, 0.878, 0.4525], ["Al", 0.2544, 0.1618, 0.6975], ["O", 0.488, 0.3036, 0.5735], ["Al", 0.8117, 0.5023, 0.6083], ["O", 0.4064, 0.7734, 0.3973], ["O", 0.5857, 0.17, 0.5166], ["Al", 0.1973, 0.5856, 0.5333], ["O", 0.5559, 0.0056, 0.4467], ["O", 0.8737, 0.8118, 0.8276], ["O", 0.58, 0.7858, 0.4542], ["O", 0.3034, 0.9648, 0.6197], ["Sc", 0.3288, 0.0745, 0.3331], ["Al", 0.339, 0.4906, 0.3742], ["Sc", 0.4593, 0.9535, 0.5985], ["O", 0.9646, 0.6189, 0.8327], ["O", 0.2717, 0.0243, 0.5144], ["Sc", 0.6882, 0.2631, 0.7941], ["O", 0.695, 0.8808, 0.3625], ["O", 0.5763, 0.2223, 0.4165], ["Al", 0.6849, 0.2381, 0.6699], ["O", 0.3122, 0.5721, 0.8825], ["O", 0.28, 0.3613, 0.3309], ["Al", 0.2264, 0.1452, 0.4879], ["Sc", 0.9477, 0.3658, 0.7081], ["O", 0.7639, 0.7638, 0.6505], ["O", 0.246, 0.3108, 0.5142], ["O", 0.8153, 0.9744, 0.5025], ["Sc", 0.2639, 0.8085, 0.3835], ["Al", 0.9467, 0.022, 0.5425], ["O", 0.7223, 0.1282, 0.3562], ["Sc", 0.4333, 0.0738, 0.4731], ["Sc", 0.0947, 0.6802, 0.6156], ["O", 0.2806, 0.0422, 0.7221], ["O", 0.9573, 0.5104, 0.5919], ["O", 0.1213, 0.1005, 0.3348], ["O", 0.6535, 0.08, 0.8173], ["Al", 0.2133, 0.9617, 0.7811], ["O", 0.0985, 0.4209, 0.5506], ["O", 0.9367, 0.4345, 0.4903], ["Sc", 0.7178, 0.0897, 0.5017], ["Al", 0.8645, 0.7466, 0.607], ["Al", 0.8274, 0.8423, 0.334], ["Sc", 0.4942, 0.0019, 0.7716], ["Sc", 0.1364, 0.2456, 0.3797], ["Al", 0.7194, 0.567, 0.4393], ["O", 0.3633, 0.8678, 0.5373], ["Sc", 0.8918, 0.9474, 0.6622], ["Al", 0.6237, 0.6486, 0.6763], ["Al", 0.0839, 0.988, 0.3857], ["Al", 0.2909, 0.9311, 0.6823], ["O", 0.0989, 0.0607, 0.5279], ["O", 0.7901, 0.2238, 0.4476], ["Al", 0.5958, 0.5633, 0.3331], ["O", 0.8481, 0.5448, 0.4443], ["O", 0.9319, 0.9003, 0.5833], ["O", 0.3664, 0.3076, 0.8119], ["Sc", 0.4955, 0.4249, 0.7604], ["O", 0.649, 0.7568, 0.5534], ["O", 0.1271, 0.668, 0.5055], ["O", 0.2275, 0.0773, 0.8247], ["O", 0.4602, 0.8107, 0.7684], ["O", 0.4282, 0.9237, 0.6954], ["O", 0.7369, 0.6888, 0.3217], ["Al", 0.9357, 0.7255, 0.8017], ["O", 0.1473, 0.1654, 0.7434], ["O", 0.2364, 0.65, 0.5944], ["O", 0.1118, 0.1234, 0.2343], ["O", 0.5237, 0.5528, 0.6268], ["Al", 0.8451, 0.9266, 0.8039], ["Sc", 0.2471, 0.7162, 0.7521], ["O", 0.6137, 0.4861, 0.3878], ["O", 0.9399, 0.4047, 0.3653], ["O", 0.1523, 0.1195, 0.4286], ["H", 0.2257, 0.6413, 0.2939], ["H", 0.0787, 0.1444, 0.2056], ["H", 0.9974, 0.8167, 0.2852], ["H", 0.262, 0.1588, 0.2479], ["H", 0.6939, 0.7561, 0.8331], ["H", 0.4777, 0.1951, 0.9161], ["H", 0.717, 0.057, 0.8243], ["H", 0.3819, 0.5992, 0.9052]]}, "structure_after_r2scan": {"lattice_angstrom": [[12.271, 0.0, 0.0], [-6.135, 10.627, 0.0], [0.0, 0.0, 26.665]], "sites_fractional": [["Mo", 0.1507, 0.6122, 0.0613], ["Te", 0.8, 0.2787, 0.9908], ["Te", 0.8021, 0.28, 0.1323], ["Mo", 0.2842, 0.9282, 0.0619], ["Te", 0.9675, 0.6119, 1.0], ["Te", 0.9679, 0.6129, 0.1223], ["Mo", 0.152, 0.1131, 0.0608], ["Te", 0.8015, 0.7784, 0.9904], ["Te", 0.8022, 0.7794, 0.1321], ["Mo", 0.2842, 0.4295, 0.0614], ["Te", 0.9679, 0.1127, 0.9993], ["Te", 0.9668, 0.1123, 0.1201], ["Mo", 0.4681, 0.7961, 0.0617], ["Te", 0.1339, 0.4456, 0.9905], ["Te", 0.1341, 0.4455, 0.1318], ["Mo", 0.4686, 0.2965, 0.0614], ["Te", 0.1357, 0.946, 0.9905], ["Te", 0.1343, 0.9463, 0.1318], ["Mo", 0.6522, 0.6127, 0.0618], ["Te", 0.302, 0.2805, 0.9905], ["Te", 0.3024, 0.2803, 0.1315], ["Mo", 0.7839, 0.9278, 0.0608], ["Te", 0.469, 0.6132, 0.0014], ["Te", 0.4681, 0.6123, 0.1229], ["Mo", 0.6527, 0.1119, 0.0623], ["Te", 0.3011, 0.7789, 0.9909], ["Te", 0.3008, 0.7782, 0.1321], ["Mo", 0.7846, 0.4292, 0.0616], ["Te", 0.4692, 0.1108, 0.003], ["Te", 0.4683, 0.1125, 0.1233], ["Mo", 0.9682, 0.7959, 0.061], ["Te", 0.6353, 0.4465, 0.991], ["Te", 0.6348, 0.4459, 0.1324], ["Mo", 0.9676, 0.2965, 0.0609], ["Te", 0.6344, 0.9458, 0.9908], ["Te", 0.6352, 0.9445, 0.1324], ["O", 0.3291, 0.6084, 0.501], ["O", 0.8358, 0.2545, 0.6558], ["Al", 0.4078, 0.2015, 0.8399], ["O", 0.397, 0.3279, 0.7023], ["O", 0.043, 0.9175, 0.667], ["O", 0.1926, 0.9435, 0.3685], ["Al", 0.585, 0.0987, 0.3884], ["O", 0.8722, 0.0083, 0.301], ["Al", 0.9378, 0.3958, 0.554], ["Al", 0.3557, 0.483, 0.4898], ["O", 0.3097, 0.895, 0.7861], ["O", 0.5998, 0.9612, 0.5461], ["O", 0.6473, 0.5556, 0.7166], ["Al", 0.4805, 0.8104, 0.6941], ["O", 0.9322, 0.9059, 0.3876], ["O", 0.1115, 0.6527, 0.4099], ["O", 0.9684, 0.8817, 0.2846], ["Sc", 0.7577, 0.3657, 0.4758], ["O", 0.4045, 0.2482, 0.4685], ["Al", 0.5542, 0.7798, 0.3896], ["Al", 0.2253, 0.8601, 0.5148], ["Al", 0.7163, 0.8195, 0.4895], ["O", 0.6494, 0.1853, 0.7299], ["O", 0.6521, 0.4076, 0.7791], ["O", 0.4155, 0.2563, 0.3602], ["Al", 0.0246, 0.0455, 0.2827], ["O", 0.8401, 0.2274, 0.558], ["Al", 0.2112, 0.2134, 0.8083], ["O", 0.0942, 0.4969, 0.6784], ["Al", 0.9871, 0.5017, 0.8126], ["O", 0.9022, 0.0815, 0.8323], ["Sc", 0.4445, 0.8322, 0.4752], ["O", 0.1534, 0.5582, 0.7936], ["O", 0.4403, 0.0167, 0.355], ["Al", 0.5415, 0.7287, 0.7757], ["Sc", 0.1607, 0.0022, 0.5893], ["Sc", 0.248, 0.5452, 0.6458], ["O", 0.6788, 0.8149, 0.8133], ["O", 0.4958, 0.6303, 0.3592], ["O", 0.7586, 0.6102, 0.58], ["O", 0.4456, 0.5663, 0.7869], ["O", 0.0113, 0.1794, 0.5746], ["O", 0.5249, 0.4645, 0.2889], ["Sc", 0.398, 0.359, 0.6273], ["O", 0.756, 0.3915, 0.5624], ["O", 0.1861, 0.4641, 0.3845], ["O", 0.0733, 0.8576, 0.7668], ["O", 0.2532, 0.1695, 0.633], ["Al", 0.9993, 0.1438, 0.7318], ["O", 0.8725, 0.4361, 0.7584], ["O", 0.9247, 0.3513, 0.8415], ["O", 0.498, 0.1559, 0.8065], ["O", 0.457, 0.2487, 0.8996], ["O", 0.1649, 0.7796, 0.6927], ["Al", 0.6135, 0.611, 0.5683], ["O", 0.3335, 0.671, 0.6996], ["Al", 0.0156, 0.7838, 0.7039], ["Al", 0.5178, 0.3342, 0.4116], ["Al", 0.8851, 0.1688, 0.6157], ["O", 0.2607, 0.3982, 0.615], ["O", 0.9487, 0.1829, 0.3782], ["O", 0.9357, 0.679, 0.6434], ["Al", 0.1539, 0.3183, 0.565], ["O", 0.5825, 0.1609, 0.623], ["Al", 0.0985, 0.5362, 0.3673], ["Al", 0.976, 0.2451, 0.8259], ["Al", 0.8676, 0.2681, 0.3884], ["O", 0.9806, 0.1531, 0.6682], ["O", 0.4922, 0.5086, 0.5258], ["O", 0.3388, 0.1909, 0.2685], ["O", 0.9789, 0.2602, 0.7588], ["O", 0.7474, 0.7054, 0.4714], ["Al", 0.0108, 0.5931, 0.4616], ["Al", 0.6501, 0.8866, 0.5884], ["O", 0.3694, 0.4413, 0.4297], ["Al", 0.3935, 0.3317, 0.3054], ["O", 0.8921, 0.9808, 0.741], ["O", 0.8883, 0.6635, 0.7408], ["O", 0.6262, 0.4269, 0.4741], ["O", 0.5833, 0.7475, 0.7113], ["O", 0.7878, 0.0027, 0.6158], ["Sc", 0.2723, 0.4951, 0.823], ["O", 0.5251, 0.842, 0.6303], ["O", 0.7493, 0.4208, 0.6686], ["Al", 0.6077, 0.2602, 0.5726], ["O", 0.1449, 0.3009, 0.8329], ["O", 0.107, 0.8256, 0.5638], ["Al", 0.7649, 0.5048, 0.731], ["O", 0.1895, 0.6637, 0.3238], ["Al", 0.4952, 0.3691, 0.5128], ["Al", 0.8081, 0.0509, 0.3505], ["O", 0.302, 0.8912, 0.4529], ["Al", 0.2629, 0.172, 0.6986], ["O", 0.499, 0.3167, 0.5735], ["Al", 0.8237, 0.5153, 0.6104], ["O", 0.4121, 0.7839, 0.3984], ["O", 0.5963, 0.1844, 0.5164], ["Al", 0.2025, 0.5951, 0.5352], ["O", 0.5613, 0.016, 0.4473], ["O", 0.8828, 0.8197, 0.8287], ["O", 0.5851, 0.7961, 0.4556], ["O", 0.3031, 0.9642, 0.6204], ["Sc", 0.3331, 0.084, 0.3318], ["Al", 0.3439, 0.5025, 0.3744], ["Sc", 0.4647, 0.9609, 0.5997], ["O", 0.9784, 0.6301, 0.8321], ["O", 0.2835, 0.0401, 0.5156], ["Sc", 0.6989, 0.2726, 0.7957], ["O", 0.7005, 0.8927, 0.3644], ["O", 0.5814, 0.2303, 0.4164], ["Al", 0.6918, 0.2475, 0.6702], ["O", 0.3244, 0.5816, 0.8832], ["O", 0.2878, 0.3729, 0.3314], ["Al", 0.2342, 0.1592, 0.4878], ["Sc", 0.951, 0.3675, 0.7096], ["O", 0.7722, 0.7736, 0.6512], ["O", 0.2545, 0.3205, 0.5158], ["O", 0.8217, 0.9847, 0.5028], ["Sc", 0.2704, 0.8208, 0.3835], ["Al", 0.9542, 0.0324, 0.5423], ["O", 0.7277, 0.1389, 0.3565], ["Sc", 0.4423, 0.0866, 0.4731], ["Sc", 0.1066, 0.7019, 0.6138], ["O", 0.2881, 0.0514, 0.7225], ["O", 0.9703, 0.5253, 0.5942], ["O", 0.1267, 0.1121, 0.3344], ["O", 0.6625, 0.0896, 0.818], ["Al", 0.2234, 0.9723, 0.782], ["O", 0.1048, 0.4306, 0.5529], ["O", 0.9454, 0.4464, 0.4922], ["Sc", 0.7246, 0.1005, 0.5023], ["Al", 0.873, 0.7584, 0.6072], ["Al", 0.8358, 0.8541, 0.3347], ["Sc", 0.5048, 0.0123, 0.7714], ["Sc", 0.1428, 0.2584, 0.3791], ["Al", 0.7262, 0.5762, 0.4403], ["O", 0.3697, 0.8783, 0.5376], ["Sc", 0.8996, 0.958, 0.6629], ["Al", 0.6324, 0.6575, 0.6769], ["Al", 0.0904, 0.0013, 0.3859], ["Al", 0.2978, 0.9386, 0.6837], ["O", 0.1056, 0.0698, 0.5268], ["O", 0.7977, 0.235, 0.448], ["Al", 0.6024, 0.5739, 0.3344], ["O", 0.8565, 0.5564, 0.4453], ["O", 0.9395, 0.9126, 0.5839], ["O", 0.3751, 0.3172, 0.8129], ["Sc", 0.505, 0.4351, 0.7614], ["O", 0.6572, 0.7675, 0.554], ["O", 0.1353, 0.6796, 0.5071], ["O", 0.2394, 0.0871, 0.8263], ["O", 0.4707, 0.8217, 0.7682], ["O", 0.4384, 0.9358, 0.6947], ["O", 0.7428, 0.7004, 0.3237], ["Al", 0.9468, 0.736, 0.8025], ["O", 0.1559, 0.1744, 0.7451], ["O", 0.2425, 0.6616, 0.596], ["O", 0.1108, 0.1374, 0.2332], ["O", 0.5335, 0.562, 0.6271], ["Al", 0.8534, 0.934, 0.8052], ["Sc", 0.2534, 0.7227, 0.7535], ["O", 0.6193, 0.495, 0.3891], ["O", 0.9438, 0.4173, 0.3662], ["O", 0.1611, 0.134, 0.4282], ["H", 0.2281, 0.6555, 0.2938], ["H", 0.07, 0.1324, 0.2015], ["H", 0.003, 0.8272, 0.2836], ["H", 0.2663, 0.1709, 0.2468], ["H", 0.7024, 0.763, 0.8332], ["H", 0.4792, 0.1968, 0.9194], ["H", 0.7252, 0.0665, 0.8261], ["H", 0.3861, 0.6054, 0.9096]]}, "definitions": "The barrier for holes is the channel's valence edge less the insulator's, and that for electrons is the insulator's conduction edge less the channel's. By our own rule, the glass's valence edge passes over one filled level for every 20 anions, which in oxides usually puts it 0.2 to 0.7 eV under the highest, and with nitrogen can put it further. Its conduction edge passes over up to as many empty levels that are spread over fewer than ten atoms.", "run_times": ["r²SCAN and HSE06 on the channel in our DFT code, 2 runs (3 to 12 atoms): 17 to 235 s each on 16 vCPUs (AMD EPYC, Intel Xeon).", "melt, quench and vibrations of the glass with PET-MAD, 6 runs (115 atoms): 1,125 to 2,298 s each on 4 vCPUs (AMD EPYC, Intel Xeon).", "r²SCAN relaxation of the glass in our DFT code, 6 runs (115 atoms): 76 to 217 s each on 16 vCPUs (AMD EPYC, Intel Xeon).", "levels of the glass in our DFT code, once with HSE06 and twice with dielectric-dependent PBE0, 6 runs (115 atoms): 185 to 466 s each on 16 vCPUs (AMD EPYC, Intel Xeon).", "melt and quench of the film with PET-MAD, 16 runs (172 atoms): 2,615 to 3,579 s each on 4 vCPUs (AMD EPYC).", "relaxation of the sheet on the film with PET-MAD and D3, 16 runs (208 atoms): 387 to 1,013 s each on 4 vCPUs (AMD EPYC, Intel Xeon).", "r²SCAN+rVV10 relaxation of the stack in our DFT code, 16 runs (208 atoms): 104 to 449 s each on 16 vCPUs (AMD EPYC, Intel Xeon)."]}